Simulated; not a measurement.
{"formula": "SrTeO3", "space_group": "Pnma", "property": "effective masses", "method": {"name": "r²SCAN without spin–orbit coupling or phonons, as the bare bands' conductivity masses, averaged over each edge's carriers at 300 K", "program": "The DFT code and BoltzTraP2 26.3.1", "known_error": "In our tests against HSE06 with spin–orbit coupling, r²SCAN's mean masses were 8% off for the electrons of 12 semiconductors and 13% off for the holes of nine, which were mostly too light."}, "notes": ["A carrier's mass is the harmonic mean over directions.", "The distance to the next band is the least at one k-point, among the states within 0.1 eV of the edge.", "Spin–orbit coupling on its heavy atoms can change the masses markedly.", "Coordinates of k are in the reciprocal axes of the conventional cell.", "The remaining notes are on the crystal's structure and ground state.", "The gap in r²SCAN is typically 20 to 30% too narrow, by our tests."], "caution": "The crystal's structure or ground state is in some doubt; see the notes after the results.", "structure": {"cell": {"a": 6.694, "b": 8.667, "c": 5.964}, "sites": [["Sr", "4a", 0, 0, 0], ["Te", "4c", 0.006, 0.25, 0.4866], ["O", "4c", 0.0823, 0.25, 0.7888], ["O", "8d", 0.1636, 0.089, 0.3694]], "relaxed_in": "r²SCAN", "starting_structure": "a calculated one from the Open Quantum Materials Database"}, "values": {"electron_mass_mₑ": 1.6, "electron_masses_by_direction_mₑ": {"along b": 1.0, "along a": 1.3, "along c": 7.6}, "electron_density_of_states_mass_mₑ": 5.8, "effective_density_of_conduction_states_at_300_K_per_cm3": 3.5e+20, "conduction_bottom_at": "near k = (0, 0.33, 0.2)", "distance_to_the_next_conduction_band_eV": 0.0, "hole_mass_mₑ": 1.5, "hole_masses_by_direction_mₑ": {"along a": 0.95, "along c": 1.2, "along b": 4.8}, "hole_density_of_states_mass_mₑ": 1.7, "effective_density_of_valence_states_at_300_K_per_cm3": 5.6e+19, "valence_top_at": "Γ", "distance_to_the_next_valence_band_eV": 0.01}, "ground_state": {"method": "r²SCAN", "program": "dft", "energy_above_hull_meV_per_atom": 24, "magnetic_order": "none"}, "notes_on_the_results": {"notes": ["The remaining notes are on the crystal's structure and ground state.", "The crystal lies 24 meV per atom above another structure of this formula, one from the Materials Project in space group P2_1/c."]}, "run_times": {"this_property": ["r²SCAN single point with band energies, 6 runs (20 atoms, 36 k-points): from 8 s (bands at 36 k-points) to 25 s (bands at 320 k-points) on 16 vCPUs (AMD EPYC), summing to 1.7 min.", "r²SCAN single point with band energies (20 atoms, 36 k-points, bands at 1 k-point): 11 s on 4 vCPUs (AMD EPYC).", "BoltzTraP2, band interpolation and Boltzmann transport (20 atoms, 6 bands, 698 irreducible k-points): 17 s on 4 vCPUs (AMD EPYC).", "Together these used 29 vCPU-minutes."]}}